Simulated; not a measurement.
{"formula": "Rb3Ge2Br7", "space_group": "P2_1/c", "property": "spin–orbit splittings at the band edges", "method": {"name": "r²SCAN with spin–orbit coupling", "program": "dft", "known_error": "In our tests on 11 semiconductors with no atom heavier than tellurium, r²SCAN's split-off energies were typically 5% under the measured ones (in Carrier and Wei, arXiv:cond-mat/0403409), while its gaps are usually too narrow, and its spin splittings have had only one test against measurement (Sakano et al., arXiv:1205.3005)."}, "notes": ["The bands, and so the gap, were made self-consistent with spin–orbit coupling, with no atom moved.", "The crystal has an inversion, which with time reversal keeps every level twofold, so no band's spins are split.", "Coordinates of k are in the reciprocal axes of the conventional cell.", "The remaining notes are on the crystal's structure and ground state.", "The gap of a halide in r²SCAN+rVV10 is typically 25 to 35% too narrow, by our tests."], "values": {"r²SCAN_gap_without_the_coupling_eV": 3.13, "r²SCAN_gap_with_the_coupling_eV": 3.09, "valence_top_at": "near k = (0.33, 0, −0.25)", "conduction_bottom_at": "zone-boundary point k = (0, 0.5, 0.5)", "valence_spin_splitting_meV": 0, "valence_spin_splitting_coefficient_α_eV_Å": 0, "conduction_spin_splitting_meV": 0, "conduction_spin_splitting_coefficient_α_eV_Å": 0}, "structure": {"cell": {"a": 9.965, "b": 12.609, "c": 13.091, "beta": 101.09}, "sites": [["Rb", "4e", 0.0507, 0.1773, 0.4667], ["Rb", "4e", 0.2796, 0.6828, 0.3615], ["Rb", "4e", 0.3868, 0.1932, 0.8119], ["Ge", "4e", 0.1766, 0.0081, 0.1461], ["Ge", "4e", 0.3602, 0.5454, 0.0717], ["Br", "4e", 0.0831, 0.1888, 0.2004], ["Br", "4e", 0.1623, 0.0585, 0.9557], ["Br", "4e", 0.1774, 0.006, 0.6731], ["Br", "4e", 0.1985, 0.5565, 0.8981], ["Br", "4e", 0.2748, 0.7264, 0.614], ["Br", "4e", 0.412, 0.1624, 0.5473], ["Br", "4e", 0.4296, 0.0558, 0.1955]], "relaxed_in": "r²SCAN+rVV10", "starting_structure": "a measured one from the Crystallography Open Database"}, "ground_state": {"method": "r²SCAN+rVV10", "program": "dft", "energy_above_hull_meV_per_atom": 0, "magnetic_order": "none"}, "notes_on_the_results": {"notes": ["Without the coupling, neither edge is a threefold level that lies clear of the other bands, so no split-off energy is given."]}, "run_times": {"this_property": ["r²SCAN single point, 2 runs (48 atoms): 14 s (12 k-points) and 21 s (24 k-points) on 16 vCPUs (AMD EPYC).", "r²SCAN single point with band energies, 4 runs (48 atoms, 12 k-points): from 17 s (bands at 6 k-points) to 87 s (bands at 75 k-points) on 16 vCPUs (AMD EPYC), summing to 3.2 min.", "r²SCAN+SOC single point with band energies (48 atoms, 12 k-points, with a search for the band edges over many further k-points): 65 s on 16 vCPUs (AMD EPYC).", "Together these used 78 vCPU-minutes."]}}